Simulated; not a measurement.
{"formula": "Ni2Pt2Zn3", "space_group": "C2/m", "property": "Bader charges", "method": {"name": "r²SCAN, with Bader's analysis of the density", "program": "our DFT code", "known_error": "In our tests on over 100 crystals, our DFT code's and VASP's mean charges of an element differed by 0.01 e in the median, and by about 0.3 e at most, in perchlorates, where our DFT code's match a calculation with all the electrons."}, "notes": ["Sites are numbered by element in the order of the structure's list, and are given only where an element's atoms differ by 0.05 e or more.", "A Bader charge is not an oxidation state: in a salt it's usually smaller, and in an alloy it also counts how the atoms share the space.", "Our own script averages the atoms' charges, and gives any maximum of the density on a bond between two like atoms of a non-metal or metalloid to those atoms.", "Electrons between the atoms, as in an electride, count as an atom's unless the density has a maximum there.", "The values leave out spin–orbit coupling."], "values": {"mean_charges_e": {"Ni": 0.02, "Pt": -0.77, "Zn": 0.5}, "charges_of_unlike_sites_e": {"Zn1": 0.58, "Zn2": 0.46}, "mean_basin_volumes_Å3": {"Ni": 11.5, "Pt": 18.1, "Zn": 10.6}}, "structure": {"cell": {"a": 8.065, "b": 3.843, "c": 5.976, "beta": 100.11}, "sites": [["Ni", "4i", 0.1378, 0, 0.4297], ["Pt", "4i", 0.2958, 0, 0.8443], ["Zn", "2a", 0, 0, 0], ["Zn", "4i", 0.4177, 0, 0.3001]], "relaxed_in": "r²SCAN", "starting_structure": "a calculated one from the Alexandria database"}, "ground_state": {"method": "r²SCAN", "program": "our DFT code", "energy_above_hull_meV_per_atom": 95, "magnetic_order": "none"}, "run_times": {"this_property": ["Our DFT code, r²SCAN single point with Bader charges (7 atoms, 980 k-points): 53 s on 4 vCPUs (Intel Xeon)."]}}